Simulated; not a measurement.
{"formula": "Ag2ZnGa", "space_group": "P4/mmm", "property": "optical response and colour of a metal", "method": {"name": "r²SCAN", "program": "dft", "known_error": "In our tests on 21 metals, its reflectance near 633 nm missed the measured one by 4 percentage points in the median, but by 19 to 28 in copper, TiN and AuAl₂, and in an earlier test by 38 in VN."}, "notes": ["The spectrum is that of independent particles, without local fields or spin–orbit coupling. The free electrons' damping isn't calculated, but taken as 0.1 eV. The transitions between bands are smeared by 0.1 eV, and their lifetimes, which would smooth peaks and dips, are left out.", "A reflectance is a flat surface's at normal incidence, and the colour is that of its mirror reflection in daylight. They and ε are means over polarisations. The film is free-standing and has that mean ε, and the sunlight is AM1.5G. The sphere is far smaller than the wavelength, and a value for a range is a mean over photon energy.", "r²SCAN puts the filled d bands of Ag too high, so any transitions from them begin too low, in a true metal by some tenths of an eV.", "The lowest plasmon is taken as the first energy at which ε₁ rises through zero with an ε₂ under 2, or under 5 if that zero is sharp. The strongest peak of energy loss can lie far higher. Over 8 eV ε₁ often grazes zero, so the plasmon can be many eV wide, and another zero could have counted. Its energy hasn't been tested against measurement."], "caution": "The crystal's structure or ground state is in some doubt; see the notes after the results.", "structure": {"cell": {"a": 3.232, "c": 6.205}, "sites": [["Ag", "2g", 0, 0, 0.2402], ["Zn", "1c", 0.5, 0.5, 0], ["Ga", "1d", 0.5, 0.5, 0.5]], "relaxed_in": "r²SCAN", "starting_structure": "a calculated one from the Alexandria database"}, "values": {"unscreened_plasma_energy_of_free_electrons_eV": 8.02, "least_unscreened_plasma_energy_over_polarisations_eV": 7.6, "polarisation_of_plasmon_and_onset": "none, as they are those of the mean ε", "lowest_plasmon_eV": 11.32, "interband_onset_eV": null, "reflectance_percent": {"450 nm": 75, "550 nm": 74, "633 nm": 76, "650 nm": 76}, "permittivity_at_633_nm": {"ε1": -21, "ε2": 22}, "interband_ε2": {"0.5 eV": 36, "0.75 eV": 43, "1 eV": 37, "1.25 eV": 35, "1.5 eV": 28, "2 eV": 20, "3 eV": 8.3, "5 eV": 2.7}, "plasmonic_quality_−ε1/ε2_at_633_nm": 0.96, "colour_CIELAB": {"L*": 89, "a*": 2, "b*": -1, "C*": 2}, "sunlight_absorbed_by_an_opaque_piece_percent": 21, "daylight_through_a_10_nm_film_percent": 19, "width_of_hyperbolic_range_eV": 0.0, "absorption_of_a_small_sphere_in_water_um2_per_um3": {"400 to 700 nm": 10, "700 to 1350 nm": 2.6}, "mean_interband_ε2_from_800_to_2500_nm": 37}, "ground_state": {"method": "r²SCAN", "program": "dft", "energy_above_hull_meV_per_atom": 74, "magnetic_order": "none"}, "notes_on_the_results": {"notes": ["The free electrons' plasma energy is 8.02 eV (8.2 across c and 7.6 along c). With the transitions between bands, the lowest plasmon lies at 11.32 eV, where the mean ε₁ rises through zero and ε₂, with the free electrons' part, is 1.4.", "The mean ε₂ of the transitions between bands is already over 1 at 0.3 eV, the lowest energy that is looked at, so no onset is given. A clear window, in which it stays under 1 just above the plasmon, is looked for only where the plasmon lies under 5 eV.", "At 633 nm, depending on the polarisation, it reflects 78% across c and 73% along c, a contrast of 5 points.", "Between 0.5 and 5 eV, a small sphere of it in water absorbs with its most prominent peak at 4.92 eV, where its cross-section for each volume is 188 μm² per μm³ and ε is −3.4 + 2.7i for the polarisation that absorbs most. The sphere's plasmon needs ε₁ near −3.5 and a small ε₂.", "The remaining notes are on the crystal's structure and ground state.", "Another structure of this formula, one from Alexandria in space group Imm2, lies 43 meV per atom below the crystal."]}, "run_times": {"this_property": ["r²SCAN single point with independent-particle optics (4 atoms, 968 k-points, 484-point k-mesh for the optics, 54 bands, k·p interpolation between the k-points): 48 s on 4 vCPUs (Intel Xeon)."]}}